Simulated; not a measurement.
{"formula": "Tm3Mn3Ga2Si", "space_group": "P-62m", "property": "magnetic ground state among collinear orders", "method": {"name": "r²SCAN", "program": "our DFT code", "known_error": "On metals of V to Ni other than oxides and halides in our tests, it told rightly whether a magnet has a net moment or is an antiferromagnet in 82 of 96, made strong magnets' net moments 14% too large on average, and gave moments to 13 of 22 that have no magnetic order. Its competing phases and elements may have used one too. Put on one zero, their energies agreed within 0.13 meV per atom in nine of ten, but about one magnetic run in fifty ended in another state."}, "notes": ["The moments are spins alone, and a site's is that within a sphere whose radius is about 0.4 of its atom's shortest bond.", "Tm is calculated as trivalent, with its 4f electrons held in the core, so their moment and levels are left out. Its PAW file is pslibrary's, regenerated with an added f projector that was set by agreement with VASP.", "r²SCAN can give a metal moments that are too large, or that the real one lacks, and can choose the wrong order.", "r²SCAN's large moments on Mn made several metals' volumes over 5% too large in our tests."], "caution": "Some of these results are doubtful; see the notes after them.", "values": {"magnetic_order_without_4f_moments": "antiferromagnetic", "kind_of_order_is_decided_in_this_method": true, "net_moment_without_4f_moments_μB_per_formula_unit": 0.0, "site_moments_without_4f_moments_μB": {"Tm": [0.07, -0.07, 0.03, -0.03, 0.0], "Mn": [3.79, -3.79, 3.73, -3.73], "Ga": [0.11, -0.11, 0.01, -0.01]}, "list_of_orders": [{"order": "the ground state's order (spins opposed in 2/3 of the Mn–Mn pairs at 2.95 Å, none at 3.95 Å, 1/3 at 4.79 Å and 2/3 at 7.11 Å)", "energy_meV_per_magnetic_atom": -111}, {"order": "spins opposed in 2/3 of the Mn–Mn pairs at 2.95 Å, none at 3.95 Å, 2/3 at 4.79 Å and none at 7.11 Å", "energy_meV_per_magnetic_atom": -79}, {"order": "spins opposed in 2/3 of the Mn–Mn pairs at 2.95 Å, all at 3.95 Å, 2/3 at 4.79 Å and none at 7.11 Å", "energy_meV_per_magnetic_atom": -45}, {"order": "spins opposed in 2/3 of the Mn–Mn pairs at 2.95 Å, all at 3.95 Å, 2/3 at 4.79 Å and 2/3 at 7.11 Å", "energy_meV_per_magnetic_atom": -45}, {"order": "parallel spins", "energy_meV_per_magnetic_atom": 0}]}, "structure": {"cell": {"a": 6.989, "c": 4.079}, "sites": [["Tm", "3f", 0.4168, 0, 0], ["Mn", "3g", 0.7687, 0, 0.5], ["Ga", "2d", "1/3", "2/3", 0.5], ["Si", "1a", 0, 0, 0]], "relaxed_in": "r²SCAN", "starting_structure": "a calculated one from the Materials Project"}, "ground_state": {"method": "r²SCAN", "program": "our DFT code", "energy_above_hull_meV_per_atom": 8}, "notes_on_the_results": {"notes": ["By their coarse meshes of k-points, the list's energies can be several meV off.", "Spins are opposed in 2/3 of the Mn–Mn pairs at 2.80 Å. The spins form (100) layers 1.4 to 3.3 Å apart, three up and three down.", "This is the lowest state found from nine collinear starts. The list's distances and energies, per Mn, are from rougher runs with fewer k-points, on the structure relaxed from parallel spins. With the two compared states relaxed and with the full k-points, this state lies 144 meV per Mn below parallel spins. The list leaves out further states, from −32 up.", "By our own fit to the orders' energies, the Mn–Mn pairs at 2.95 Å favour opposed spins, yet this order has 1/3 of them parallel. So a non-collinear order, which this search leaves out, is likely to be lower.", "In its magnetic order, a distortion strains the crystal by up to 0.5% and shifts atoms by up to 0.03 Å, which is averaged out in the structure that is given."]}}